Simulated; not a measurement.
{"formula": "Cd4TeSe3", "space_group": "P-43m", "property": "doping limits", "method": {"name": "r²SCAN+rVV10 supercells of the charged native defects, at one k-point, corrected for their size, and set against HSE06's band edges, with the energies of some that come near setting a limit from a larger supercell of 96 atoms", "program": "VASP 6.6.1, with our DFT code for the band edges and the permittivity, and pydefect 0.10.1 for the correction", "known_error": "Where two crystals' limits differed by 0.75 eV or more, the one with the lower value had reached the higher measured carrier density in 26 of 26 p-type pairs, mostly against three oxides, and 36 of 47 n-type ones, and in wide gaps the limits can be too hopeful by 0.7 eV or more."}, "notes": ["The limits are from vacancies of Cd, Te and Se; interstitial Cd, Te and Se; the antisites Se on Cd, Te on Cd, Cd on Se and Cd on Te. Net charges are in brackets, with any spin. With its electrons paired, each is taken at its usual charges, or, if it has none, at growing charges of both signs, up to one that is too great for it, and beyond 4 only as far as its ions' full charges lead. Unpaired electrons are tried where one of those states has a level for them. A listed state needn't be the defect's stable one anywhere in the gap, and at a high charge may include carriers that the host traps beside it. The supercell has 48 atoms, and its images lie 10.7 Å apart. There, at one mean-value k-point, away from Γ, VASP relaxed 62 defect structures with PBEsol, and then, with r²SCAN+rVV10, each defect's best at each charge that it held. A relaxation stops, often at its first step in the second functional, once it is predicted to gain under 4 meV more in the first or 8 meV in the second, and that gain is counted. One that runs out of steps may have up to 50 meV left. The size correction (after Kumagai and Oba) uses a static permittivity of 10.2.", "A limit is the Fermi level at which the first of these native defects costs nothing, and says nothing of whether a dopant dissolves or is shallow.", "The remaining notes are on the crystal's structure and ground state.", "Without spin–orbit coupling, a narrow gap in r²SCAN+rVV10 of a compound of Sb, Te, Hg or Tl can be too wide as well as too narrow.", "With spin–orbit coupling a gap in r²SCAN+rVV10 is usually too narrow, so it needn't be nearer the real one than the gap without."], "caution": "Some of these results are doubtful; see the notes after them.", "values": {"host_band_gap_eV": 1.4, "p_type_limit_above_valence_band_eV": -0.08, "n_type_limit_below_conduction_band_eV": -0.79, "growth_for_these_limits": "the best for each doping"}, "structure": {"cell": {"a": 6.206}, "sites": [["Cd", "4e", 0.2589, 0.2589, 0.2589], ["Te", "1a", 0, 0, 0], ["Se", "3c", 0, 0.5, 0.5]], "relaxed_in": "r²SCAN+rVV10", "starting_structure": "an ordered model of a disordered alloy, made by putting other elements into a structure from the Materials Project or the Crystallography Open Database and relaxing it with the learned potential PET-OMat"}, "ground_state": {"method": "r²SCAN+rVV10", "program": "our DFT code", "energy_above_hull_meV_per_atom": 11, "magnetic_order": "none"}, "notes_on_the_results": {"notes": ["Aligned by the mean electrostatic potential, HSE06's valence-band top lies 0.25 eV below r²SCAN+rVV10's, and its conduction-band bottom 0.23 eV above r²SCAN+rVV10's, whose gap is 0.92 eV with the supercell's settings. These values leave out spin–orbit coupling, which narrows the ground state's gap by 0.16 eV. The chemical potentials are bounded by the crystal's competing phases, calculated in our DFT code with r²SCAN+rVV10 at 0 K. Any lower form of its own formula is ignored. These energies put the crystal 11 meV per atom above its competing phases of other formulas, which is within the functional's error, so it is taken as level with them, which narrows the chemical potentials' range or fixes them.", "With r²SCAN+rVV10, VASP also relaxed the defects that come within 0.2 eV of setting a limit in a larger supercell, of 96 atoms whose images lie 15.2 Å apart, and corrected them likewise. That changed their energies by −0.01 eV for interstitial Cd (2+), −0.09 eV for the Cd vacancy (2−) and 0.00 eV for the Se vacancy (2−). The results include those changes, while the structures and the other defects' energies are the first cell's. The first cell alone gave a p-type limit of −0.08 eV and an n-type limit of −0.84 eV. In our tests, doubling the cell once more moved such defects' pinning levels by 0.03 eV on average, either way, and by 0.16 at most.", "p-type limit: −0.08 eV, counted from the valence-band top into the gap, and so inside the band. Only with the Fermi level there would interstitial Cd (2+) cost nothing. By HSE06's edges that is too near the edge to tell whether p-type doping is hindered. This is with chemical potentials, counted from the elements at 0 K, of −1.03 eV for Cd, 0.00 eV for Te and −0.42 eV for Se, in equilibrium with elemental Te, solid CdSe from the Materials Project and solid CdTe from the Materials Project.", "In that growth, with the Fermi level at the valence-band top, the formation energies, in the order in which the donors would pin it, are 0.15 eV for interstitial Cd (2+), 0.70 eV for the Se vacancy (2+), 0.75 eV for Te on Cd (2+), 1.02 eV for the Te vacancy (2+), 2.36 eV for Cd on Se (4+), 2.78 eV for Cd on Te (4+), 2.23 eV for Cd on Se (3+, spin 1/2), 2.50 eV for Cd on Te (3+, spin 1/2), 1.71 eV for Se on Cd (2+), 1.95 eV for Cd on Se (2+), 1.05 eV for Te on Cd (+, spin 1/2), 2.21 eV for Cd on Te (2+), 1.77 eV for interstitial Cd (+, spin 1/2), 1.80 eV for Se on Cd (+, spin 1/2), 1.97 eV for the Se vacancy (+, spin 1/2), 2.81 eV for Cd on Se (+, spin 1/2), 3.09 eV for the Te vacancy (+, spin 1/2) and 3.31 eV for Cd on Te (+, spin 1/2). Where a defect costs more at a greater charge, by these energies it never takes that charge with the Fermi level in the gap. Interstitial Cd (2+) has 3 Se at 2.68 Å, 1 Te at 2.82 Å and 5 Cd at 3.24 to 3.27 Å.", "n-type limit: −0.79 eV, counted from the conduction-band bottom into the gap, and so inside the band. Only with the Fermi level there would the Cd vacancy (2−) cost nothing. This is with chemical potentials, counted from the elements at 0 K, of 0.00 eV for Cd, −1.03 eV for Te and −1.45 eV for Se, in equilibrium with elemental Cd, solid CdSe from the Materials Project and solid CdTe from the Materials Project.", "In that growth, with the Fermi level at the conduction-band bottom, the formation energies, in the order in which the acceptors would pin it, are 1.58 eV for the Cd vacancy (2−), 1.82 eV for the Se vacancy (2−), 2.46 eV for the Te vacancy (2−), 6.42 eV for Cd on Se (4−), 3.23 eV for Cd on Se (2−), 6.61 eV for Cd on Te (4−), 1.66 eV for the Se vacancy (−, spin 1/2), 5.06 eV for Cd on Te (3−, spin 1/2), 5.07 eV for Cd on Se (3−, spin 1/2), 3.44 eV for Cd on Te (2−), 3.68 eV for interstitial Se (2−), 2.01 eV for the Te vacancy (−, spin 1/2), 2.24 eV for Cd on Se (−, spin 1/2), 2.34 eV for the Cd vacancy (−, spin 1/2), 4.68 eV for interstitial Te (2−), 2.75 eV for Cd on Te (−, spin 1/2), 3.67 eV for interstitial Te (−, spin 1/2) and 3.72 eV for interstitial Se (−, spin 1/2). Where a defect costs more at a greater charge, by these energies it never takes that charge with the Fermi level in the gap. For a lower form of interstitial Te (2−) there is only a rough estimate from PBEsol, by which it would pin the Fermi level later. Around the Cd vacancy (2−), its 3 nearest Se (at first 2.66 Å away) move about 0.2 Å inwards, and its nearest Te (at first 2.78 Å away) moves about 0.45 Å inwards.", "Se on Cd (4+), Se on Cd (3+), Te on Cd (4+) and Te on Cd (3+) are left out, since each doesn't hold that charge here, and takes electrons from the valence band or from distant atoms. Whether a defect holds a charge was tested only in PBEsol or r²SCAN, so a state that is left out might be held with the Fermi level between r²SCAN's band edge and HSE06's. The p-type limit lies beyond r²SCAN's own band edge, so such a state could pin the Fermi level sooner. A hole or an electron in a wide orbital that is made of a band's own states is taken to move with that band's edge from r²SCAN to HSE06. The formation energies above include that change, which is 0.23 eV for the Te vacancy (+, spin 1/2) and 0.23 eV for Cd on Se (3−, spin 1/2). Far inside a band, a charge state that wasn't calculated can form first. So may one that the defect doesn't hold at the band's edge. Such a limit can therefore be too hopeful, by up to about 1 eV.", "Another form of this crystal is 3 meV per atom lower, so this one may be unstable to a distortion that this supercell can't hold."]}, "run_times": {"this_property": ["Our DFT code, r²SCAN single point, 2 runs (8 atoms): 8 s (54 k-points) and 12 s (256 k-points) on 4 vCPUs (AMD EPYC).", "Our DFT code, r²SCAN single point with band energies, 3 runs (8 atoms, 5×5×5 k-mesh): from 9 s (bands at 2 k-points) to 17 s (bands at 36 k-points) on 4 vCPUs (AMD EPYC), summing to 36 s.", "Our DFT code, HSE06 single point with band energies (8 atoms, 54 k-points, bands at 1 k-point): 26 s on 16 vCPUs (AMD EPYC).", "Our DFT code, r²SCAN DFPT Γ-point phonons, permittivity and Born charges with their ground state (8 atoms, 5×5×5 k-mesh, 7×7×7 k-mesh for the density and further k-points of its own for the field's response): 76 s on 16 vCPUs (AMD EPYC).", "pydefect, finite-size charge corrections, 101 runs: 1 to 4 s each on 4 vCPUs, summing to 3.9 min.", "Its runs, timed or not, include those on the perfect crystal, and any on an element, but not those behind its hull of competing phases."]}}